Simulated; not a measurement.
{"property": "migration barrier, by several methods", "host": "HfSiO4", "host_structure": "zircon-type", "defect": "interstitial He", "charge": 0, "unpaired_electrons": 0, "definition": "The highest point of the lowest path that was found on which the guest can travel without end in at least one direction, counted from the defect's lowest form (a form is a relaxed local minimum), at a fixed charge and spin. As for diffusion in equilibrium, the path needn't pass through that form, though a guest that starts there has to get out of it first. The guest may take a host atom's site while that atom stays beside it (within 3.3 Å for the lowest form, unless the path has a lower one, and about 4.7 Å on the way, or 0.3 Å more in the larger cell). It leaves out the energy to form the defect, and any trapping at others. That path is r²SCAN's, for travel along [0 0 1]. Only this charge was tried. It needn't be the stable one at a given Fermi level.", "in_every_method": "The structures are r²SCAN's, in fixed supercells on the host's r²SCAN lattice, and the other methods' values are at those. A method shares the doubts of those that it builds on. There is no zero-point, thermal or spin–orbit term, and the two functionals have no added dispersion term. The values are for supercells with no spin polarisation, and a state with opposite moments on two parts of the defect can be lower.", "check_against_measurements": "The only measured barriers of interstitials in oxides were of H, Li and He in TiO₂, SnO₂ and In₂O₃. The methods agreed far better with each other than with those. The search can miss a lower form or path, which no later method would mend, and a measured barrier can include trapping or be along a harder direction.", "methods": [{"method": "r²SCAN", "program": "dft", "how": "Plane-wave PAW DFT, on the host's r²SCAN lattice, with the supercell fixed and all atoms free. Forms were relaxed from many starts and joined by climbing-image elastic bands, in r²SCAN at 420 eV, in 96 sites with one mean-value k-point. The search then went on from its low forms and hops in 324 sites with the Γ point. In all it took 54 relaxations and 28 bands in r²SCAN. r²SCAN's barrier is from single points on the deciding structures, at 520 eV with one mean-value k-point. Those runs were made earlier, and aren't among the times below.", "known_error": "It missed 5 measured barriers in oxides by 0.42 eV on average (at worst 1.16 too low).", "barrier_eV": 0.06}, {"method": "HSE06", "program": "dft", "how": "r²SCAN's value, plus the change from r²SCAN to HSE06 in self-consistent single points, in 96 sites at 520 eV with one mean-value k-point.", "known_error": "It missed 5 measured barriers in oxides by 0.44 eV on average (at worst 1.17 too low).", "barrier_eV": 0.05}, {"method": "RPA+ on r²SCAN's orbitals", "program": "dft", "how": "r²SCAN's value, plus the change from r²SCAN to exact exchange with random-phase correlation and a local short-range correction, evaluated once on r²SCAN's orbitals. That is for the whole cell of 96 sites at 500 eV, without the cores' correlation, at the one k-point (½, ½, 0).", "known_error": "It missed 5 measured barriers in oxides by 0.47 eV on average (at worst 1.16 too low). Another k-point moved its change by up to 0.24 eV in a test with a small gap, and by 0.03 or less in four others.", "barrier_eV": 0.06, "each_run_with_its_scf": ["31.9 minutes on 32 vCPUs, with 26 GiB", "29.8 minutes on 32 vCPUs, with 26 GiB"]}, {"method": "RPA+ on HSE06's orbitals", "program": "dft", "how": "HSE06's value, plus the change from HSE06 to exact exchange with random-phase correlation and a local short-range correction, evaluated once on HSE06's orbitals. That is for the whole cell of 96 sites at 500 eV, without the cores' correlation, at the one k-point (½, ½, 0).", "known_error": "It missed 5 measured barriers in oxides by 0.47 eV on average (at worst 1.16 too low). Other k-points moved its change by up to 0.05 eV in five hops in Si and Ge.", "barrier_eV": 0.06, "each_run_with_its_scf": ["38.1 minutes on 32 vCPUs, with 40 GiB", "40.4 minutes on 32 vCPUs, with 40 GiB"]}, {"method": "CCSD(T) embedded in RPA+", "program": "dft", "how": "The value in RPA+ on HSE06's orbitals, plus the change when coupled cluster with singles, doubles and perturbative triples replaces it for 42 electrons on and around 1 He and 5 O, in the same cell and at the same k-point. It keeps about 8 to 11 virtual natural orbitals for each occupied one, with an MP2 correction for more. The rest of the crystal stays in RPA+.", "known_error": "It missed 5 measured barriers in oxides by 0.46 eV on average (at worst 1.13 too low). A larger region or more virtual orbitals moved it by up to 0.03 eV in five simple closed-shell hops.", "barrier_eV": 0.06, "each_run_with_its_scf_and_rpa": ["82.0 minutes on 32 vCPUs, with 40 GiB", "77.0 minutes on 32 vCPUs, with 40 GiB"]}], "warnings_in_those_runs": {"correlation_precision": "With these settings, the correlated method runs partly below double precision."}, "structures": {"about": "r²SCAN's places in the smaller cell, in Å, of the atoms near the change, at the minimum and then at the saddle, where like atoms are paired by nearness. The saddle needn't lie beside the minimum, so the arrows needn't show a single hop, and an atom's periodic image may be nearer to the guest than the place that is shown. A star marks CCSD(T)'s region.", "unit_cell_ang": [[6.582, 0.0, 0.0], [0.0, 6.582, 0.0], [0.0, 0.0, 5.971]], "supercell_ang": [[-6.582, 6.582, 5.971], [6.582, -6.582, 5.971], [6.582, 6.582, -5.971]], "atoms": ["He* 0.00 0.00 0.00 → -0.02 0.14 0.74", "O* 1.93 -0.30 0.33 → 1.90 -0.30 0.32", "O* -1.93 -0.30 -0.35 → -1.74 -0.29 -0.32", "O* -0.43 1.81 1.15 → -0.45 2.05 1.17", "O* -0.44 -1.43 1.76 → -0.44 -1.59 1.81", "O* 0.44 1.81 -1.16 → 0.43 1.74 -1.14", "O 0.44 -1.43 -1.77 → 0.44 -1.45 -1.78", "Si -1.71 -1.50 0.74 → -1.68 -1.53 0.74", "Hf 1.67 1.81 0.74 → 1.66 1.82 0.74", "Si 1.71 -1.50 -0.75 → 1.70 -1.50 -0.75", "O 1.64 0.58 2.64 → 1.59 0.59 2.62", "Hf -1.67 1.80 -0.75 → -1.66 1.82 -0.75", "Hf 1.66 -1.49 2.22 → 1.67 -1.51 2.23", "Si -1.64 1.81 2.23 → -1.65 1.86 2.23", "O -1.66 0.59 3.30 → -1.60 0.60 3.26", "Hf -1.66 -1.49 -2.23 → -1.64 -1.49 -2.24", "O -1.64 0.58 -2.65 → -1.64 0.59 -2.65", "O 1.65 -2.71 0.32 → 1.66 -2.72 0.32", "O -1.65 -2.71 -0.33 → -1.67 -2.72 -0.35"]}, "run_times": ["r²SCAN single point, in the DFT code, 2 runs (97 atoms): 15 s each on 16 vCPUs (AMD EPYC).", "HSE06 single point, in the DFT code, 2 runs (97 atoms): 103 to 104 s each on 16 vCPUs (AMD EPYC).", "RPA+ single point on r²SCAN's orbitals, in the DFT code, 2 runs (97 atoms): 1,788 to 1,915 s each on 32 vCPUs (AMD EPYC).", "RPA+ single point on HSE06's orbitals, in the DFT code, 2 runs (97 atoms): 2,289 to 2,423 s each on 32 vCPUs (AMD EPYC).", "CCSD(T) within RPA+ single point on HSE06's orbitals, in the DFT code, 2 runs (97 atoms): 4,621 to 4,923 s each on 32 vCPUs (AMD EPYC)."]}